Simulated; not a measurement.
{"material": "amorphous Sc₀.₆Ti₀.₄O₁.₇ on GaN", "family": "amorphous insulators on GaN and silicon carbide", "design": {"channel": "GaN", "host": "Sc", "guest": "Ti", "share": 0.4, "nitrogen": 0}, "what": "one periodic stack of amorphous Sc₀.₆Ti₀.₄O₁.₇ and GaN(0001), with two interfaces", "formula": "Ga120Sc24Ti16H18N120O77", "method": "Quenched from the melt with the learned potential PET-MAD, and partly relaxed in r²SCAN with the channel's inner planes held. The barriers use this stack's line-up, HSE06 edges for the channel, and dielectric-dependent PBE0 edges for the vibrating glass. The channel is two mirrored halves, whose backs are capped with hydrogen and face each other across a gap.", "check_against_measurements": {"summary": "Barriers for holes were compared with 18 photoemission values from three groups, mostly of simple oxides on GaN. A change of insulator within one group's values was 0.63 eV off, against 1.03 eV for predicting no change, but among the metal oxides alone it was hardly better than predicting no change. Barriers for electrons failed the same check (1.6 eV off, no better than no change), and oxynitrides, the interface's own dipole and the other properties are unchecked.", "properties": {"barrier for holes": {"bar": "missed, with an error in a change of 0.63 eV, where 0.5 was allowed and predicting no change gives 1.03", "least_change_taken_as_resolved": "0.65 eV"}}, "failed": {"barrier for electrons": "an error in a change of 1.63 eV, against a bar of 0.50 and 1.60 for predicting no change"}}, "known_limit": "Against 12 measured cases on GaN and SiC, ten of this method's conduction edges were within about 0.8 eV, as often high as low. MgO's was about 3 eV too low, and that of an oxide of Al and Ti 1.5 eV too high. So a change in the barrier for electrons between insulators was no better than predicting none.", "caveats": ["By our own rule, a cell is partly crystallised if its cations' strongest Bragg peak is over half a perfect crystal's. Glassy ones have 0.15 to 0.4 of it, and some lie between.", "The hybrid's gaps of these glasses can miss those of real films by about 2 eV either way. Silica's is 9.9 eV against a measured 8.9 (Afanas'ev and Stesmans, 2000), and MgO's barriers on GaN are 2.3 eV for holes and 0.1 for electrons, against a measured 1.2 and 2.8 (Supardan and colleagues, 2019)."], "quench_ps": 13.8, "partly_crystallised": false, "strongest_bragg_peak_of_the_cations": 0.473, "barriers_ev": {"electrons": 1.478, "holes": 0.6}, "r2scan_gap_at_one_k_point_ev": 2.299, "largest_force_left_ev_angstrom": 0.15, "structure_from_learned_potential": {"lattice_angstrom": [[9.567, 5.524, 0.0], [-9.567, 5.524, 0.0], [0.0, 0.0, 45.577]], "sites_fractional": [["Ga", 0.994, 0.4923, 0.6162], ["Ga", 0.1615, 0.8291, 0.6144], ["Ga", 0.9956, 0.9948, 0.615], ["Ga", 0.1645, 0.3276, 0.6175], ["Ga", 0.3308, 0.6607, 0.6129], ["Ga", 0.3279, 0.1605, 0.6171], ["Ga", 0.4978, 0.4937, 0.6168], ["Ga", 0.6599, 0.8255, 0.6158], ["Ga", 0.4954, 0.996, 0.6149], ["Ga", 0.6631, 0.3282, 0.6159], ["Ga", 0.8266, 0.6589, 0.6159], ["Ga", 0.8306, 0.1649, 0.6147], ["N", 0.1616, 0.6605, 0.6017], ["N", 0.3282, 0.9963, 0.6011], ["N", 0.1633, 0.1613, 0.6018], ["N", 0.331, 0.4924, 0.6019], ["N", 0.498, 0.8309, 0.6008], ["N", 0.4953, 0.327, 0.6024], ["N", 0.6618, 0.66, 0.6014], ["N", 0.8273, 0.9948, 0.6022], ["N", 0.6631, 0.1626, 0.6014], ["N", 0.8286, 0.4946, 0.6014], ["N", 0.993, 0.8265, 0.6014], ["N", 0.0006, 0.3304, 0.6016], ["Ga", 0.1655, 0.6656, 0.5586], ["Ga", 0.3328, 0.0002, 0.5586], ["Ga", 0.1668, 0.1664, 0.5591], ["Ga", 0.3331, 0.498, 0.5589], ["Ga", 0.5005, 0.8337, 0.5583], ["Ga", 0.4993, 0.3325, 0.5592], ["Ga", 0.666, 0.6655, 0.5588], ["Ga", 0.8325, 0.9992, 0.5589], ["Ga", 0.6663, 0.1665, 0.5586], ["Ga", 0.8327, 0.4994, 0.5588], ["Ga", 0.9988, 0.8323, 0.5586], ["Ga", 0.0009, 0.3335, 0.5589], ["N", 0.0, 0.5, 0.5446], ["N", 0.1667, 0.8333, 0.5446], ["N", 0.0, 0.0, 0.5446], ["N", 0.1667, 0.3333, 0.5446], ["N", 0.3333, 0.6667, 0.5446], ["N", 0.3333, 0.1667, 0.5446], ["N", 0.5, 0.5, 0.5446], ["N", 0.6667, 0.8333, 0.5446], ["N", 0.5, 0.0, 0.5446], ["N", 0.6667, 0.3333, 0.5446], ["N", 0.8333, 0.6667, 0.5446], ["N", 0.8333, 0.1667, 0.5446], ["Ga", 0.0, 0.5, 0.5016], ["Ga", 0.1667, 0.8333, 0.5016], ["Ga", 0.0, 0.0, 0.5016], ["Ga", 0.1667, 0.3333, 0.5016], ["Ga", 0.3333, 0.6667, 0.5016], ["Ga", 0.3333, 0.1667, 0.5016], ["Ga", 0.5, 0.5, 0.5016], ["Ga", 0.6667, 0.8333, 0.5016], ["Ga", 0.5, 0.0, 0.5016], ["Ga", 0.6667, 0.3333, 0.5016], ["Ga", 0.8333, 0.6667, 0.5016], ["Ga", 0.8333, 0.1667, 0.5016], ["N", 0.1667, 0.6667, 0.4876], ["N", 0.3333, 1.0, 0.4876], ["N", 0.1667, 0.1667, 0.4876], ["N", 0.3333, 0.5, 0.4876], ["N", 0.5, 0.8333, 0.4876], ["N", 0.5, 0.3333, 0.4876], ["N", 0.6667, 0.6667, 0.4876], ["N", 0.8333, 1.0, 0.4876], ["N", 0.6667, 0.1667, 0.4876], ["N", 0.8333, 0.5, 0.4876], ["N", 0.0, 0.8333, 0.4876], ["N", 1.0, 0.3333, 0.4876], ["Ga", 0.1667, 0.6667, 0.4447], ["Ga", 0.3333, 1.0, 0.4447], ["Ga", 0.1667, 0.1667, 0.4447], ["Ga", 0.3333, 0.5, 0.4447], ["Ga", 0.5, 0.8333, 0.4447], ["Ga", 0.5, 0.3333, 0.4447], ["Ga", 0.6667, 0.6667, 0.4447], ["Ga", 0.8333, 1.0, 0.4447], ["Ga", 0.6667, 0.1667, 0.4447], ["Ga", 0.8333, 0.5, 0.4447], ["Ga", 0.0, 0.8333, 0.4447], ["Ga", 1.0, 0.3333, 0.4447], ["N", 0.0, 0.5, 0.4306], ["N", 0.1667, 0.8333, 0.4306], ["N", 0.0, 0.0, 0.4306], ["N", 0.1667, 0.3333, 0.4306], ["N", 0.3333, 0.6667, 0.4306], ["N", 0.3333, 0.1667, 0.4306], ["N", 0.5, 0.5, 0.4306], ["N", 0.6667, 0.8333, 0.4306], ["N", 0.5, 0.0, 0.4306], ["N", 0.6667, 0.3333, 0.4306], ["N", 0.8333, 0.6667, 0.4306], ["N", 0.8333, 0.1667, 0.4306], ["Ga", 0.0, 0.5, 0.3877], ["Ga", 0.1667, 0.8333, 0.3877], ["Ga", 0.0, 0.0, 0.3877], ["Ga", 0.1667, 0.3333, 0.3877], ["Ga", 0.3333, 0.6667, 0.3877], ["Ga", 0.3333, 0.1667, 0.3877], ["Ga", 0.5, 0.5, 0.3877], ["Ga", 0.6667, 0.8333, 0.3877], ["Ga", 0.5, 0.0, 0.3877], ["Ga", 0.6667, 0.3333, 0.3877], ["Ga", 0.8333, 0.6667, 0.3877], ["Ga", 0.8333, 0.1667, 0.3877], ["N", 0.1667, 0.6667, 0.3736], ["N", 0.3333, 1.0, 0.3736], ["N", 0.1667, 0.1667, 0.3736], ["N", 0.3333, 0.5, 0.3736], ["N", 0.5, 0.8333, 0.3736], ["N", 0.5, 0.3333, 0.3736], ["N", 0.6667, 0.6667, 0.3736], ["N", 0.8333, 1.0, 0.3736], ["N", 0.6667, 0.1667, 0.3736], ["N", 0.8333, 0.5, 0.3736], ["N", 0.0, 0.8333, 0.3736], ["N", 1.0, 0.3333, 0.3736], ["H", 0.3333, 1.0, 0.3513], ["H", 0.1667, 0.1667, 0.3513], ["H", 0.3333, 0.5, 0.3513], ["H", 0.5, 0.8333, 0.3513], ["H", 0.6667, 0.6667, 0.3513], ["H", 0.6667, 0.1667, 0.3513], ["H", 0.8333, 0.5, 0.3513], ["H", 0.0, 0.8333, 0.3513], ["H", 1.0, 0.3333, 0.3513], ["Ga", 0.0007, 0.5013, 0.0075], ["Ga", 0.1706, 0.8383, 0.0012], ["Ga", 0.0018, 0.0007, 0.9998], ["Ga", 0.1692, 0.3329, 0.9981], ["Ga", 0.3368, 0.6695, 0.0004], ["Ga", 0.3368, 0.1695, 0.9991], ["Ga", 0.5008, 0.5013, 0.9986], ["Ga", 0.6704, 0.8363, 0.9992], ["Ga", 0.505, 0.0047, 0.0023], ["Ga", 0.6676, 0.3354, 0.9994], ["Ga", 0.8353, 0.6711, 0.9984], ["Ga", 0.8373, 0.1676, 0.9987], ["N", 0.1691, 0.669, 0.0142], ["N", 0.3375, 0.0049, 0.0149], ["N", 0.1682, 0.1675, 0.0138], ["N", 0.3328, 0.5007, 0.0132], ["N", 0.5034, 0.8352, 0.0146], ["N", 0.5009, 0.336, 0.0138], ["N", 0.6671, 0.6673, 0.0133], ["N", 0.836, 0.0015, 0.014], ["N", 0.6733, 0.1717, 0.0138], ["N", 0.8354, 0.5047, 0.0142], ["N", 0.002, 0.834, 0.014], ["N", 0.0034, 0.3347, 0.0135], ["Ga", 0.1688, 0.6686, 0.0579], ["Ga", 0.3342, 0.0016, 0.0573], ["Ga", 0.1671, 0.1665, 0.0565], ["Ga", 0.3334, 0.4995, 0.0564], ["Ga", 0.5012, 0.8336, 0.0572], ["Ga", 0.4996, 0.3336, 0.0565], ["Ga", 0.6664, 0.6666, 0.0563], ["Ga", 0.8335, 0.9997, 0.0567], ["Ga", 0.6682, 0.1679, 0.0568], ["Ga", 0.8316, 0.5009, 0.0575], ["Ga", 0.9997, 0.8334, 0.0568], ["Ga", 0.0006, 0.3313, 0.0574], ["N", 0.0, 0.5, 0.071], ["N", 0.1667, 0.8333, 0.071], ["N", 0.0, 0.0, 0.071], ["N", 0.1667, 0.3333, 0.071], ["N", 0.3333, 0.6667, 0.071], ["N", 0.3333, 0.1667, 0.071], ["N", 0.5, 0.5, 0.071], ["N", 0.6667, 0.8333, 0.071], ["N", 0.5, 0.0, 0.071], ["N", 0.6667, 0.3333, 0.071], ["N", 0.8333, 0.6667, 0.071], ["N", 0.8333, 0.1667, 0.071], ["Ga", 0.0, 0.5, 0.114], ["Ga", 0.1667, 0.8333, 0.114], ["Ga", 0.0, 0.0, 0.114], ["Ga", 0.1667, 0.3333, 0.114], ["Ga", 0.3333, 0.6667, 0.114], ["Ga", 0.3333, 0.1667, 0.114], ["Ga", 0.5, 0.5, 0.114], ["Ga", 0.6667, 0.8333, 0.114], ["Ga", 0.5, 0.0, 0.114], ["Ga", 0.6667, 0.3333, 0.114], ["Ga", 0.8333, 0.6667, 0.114], ["Ga", 0.8333, 0.1667, 0.114], ["N", 0.1667, 0.6667, 0.128], ["N", 0.3333, 1.0, 0.128], ["N", 0.1667, 0.1667, 0.128], ["N", 0.3333, 0.5, 0.128], ["N", 0.5, 0.8333, 0.128], ["N", 0.5, 0.3333, 0.128], ["N", 0.6667, 0.6667, 0.128], ["N", 0.8333, 1.0, 0.128], ["N", 0.6667, 0.1667, 0.128], ["N", 0.8333, 0.5, 0.128], ["N", 0.0, 0.8333, 0.128], ["N", 1.0, 0.3333, 0.128], ["Ga", 0.1667, 0.6667, 0.171], ["Ga", 0.3333, 1.0, 0.171], ["Ga", 0.1667, 0.1667, 0.171], ["Ga", 0.3333, 0.5, 0.171], ["Ga", 0.5, 0.8333, 0.171], ["Ga", 0.5, 0.3333, 0.171], ["Ga", 0.6667, 0.6667, 0.171], ["Ga", 0.8333, 1.0, 0.171], ["Ga", 0.6667, 0.1667, 0.171], ["Ga", 0.8333, 0.5, 0.171], ["Ga", 0.0, 0.8333, 0.171], ["Ga", 1.0, 0.3333, 0.171], ["N", 0.0, 0.5, 0.185], ["N", 0.1667, 0.8333, 0.185], ["N", 0.0, 0.0, 0.185], ["N", 0.1667, 0.3333, 0.185], ["N", 0.3333, 0.6667, 0.185], ["N", 0.3333, 0.1667, 0.185], ["N", 0.5, 0.5, 0.185], ["N", 0.6667, 0.8333, 0.185], ["N", 0.5, 0.0, 0.185], ["N", 0.6667, 0.3333, 0.185], ["N", 0.8333, 0.6667, 0.185], ["N", 0.8333, 0.1667, 0.185], ["Ga", 0.0, 0.5, 0.2279], ["Ga", 0.1667, 0.8333, 0.2279], ["Ga", 0.0, 0.0, 0.2279], ["Ga", 0.1667, 0.3333, 0.2279], ["Ga", 0.3333, 0.6667, 0.2279], ["Ga", 0.3333, 0.1667, 0.2279], ["Ga", 0.5, 0.5, 0.2279], ["Ga", 0.6667, 0.8333, 0.2279], ["Ga", 0.5, 0.0, 0.2279], ["Ga", 0.6667, 0.3333, 0.2279], ["Ga", 0.8333, 0.6667, 0.2279], ["Ga", 0.8333, 0.1667, 0.2279], ["N", 0.1667, 0.6667, 0.242], ["N", 0.3333, 1.0, 0.242], ["N", 0.1667, 0.1667, 0.242], ["N", 0.3333, 0.5, 0.242], ["N", 0.5, 0.8333, 0.242], ["N", 0.5, 0.3333, 0.242], ["N", 0.6667, 0.6667, 0.242], ["N", 0.8333, 1.0, 0.242], ["N", 0.6667, 0.1667, 0.242], ["N", 0.8333, 0.5, 0.242], ["N", 0.0, 0.8333, 0.242], ["N", 1.0, 0.3333, 0.242], ["H", 0.3333, 1.0, 0.2644], ["H", 0.1667, 0.1667, 0.2644], ["H", 0.3333, 0.5, 0.2644], ["H", 0.5, 0.8333, 0.2644], ["H", 0.6667, 0.6667, 0.2644], ["H", 0.6667, 0.1667, 0.2644], ["H", 0.8333, 0.5, 0.2644], ["H", 0.0, 0.8333, 0.2644], ["H", 1.0, 0.3333, 0.2644], ["O", 0.846, 0.1908, 0.655], ["Ti", 0.4647, 0.7856, 0.7821], ["O", 0.1632, 0.4485, 0.755], ["O", 0.9615, 0.4794, 0.6561], ["O", 0.9714, 0.3014, 0.7984], ["O", 0.0907, 0.6001, 0.9014], ["O", 0.6649, 0.1528, 0.7026], ["Sc", 0.5075, 0.683, 0.9353], ["O", 0.4485, 0.087, 0.7591], ["Sc", 0.8166, 0.8205, 0.681], ["O", 0.9965, 0.8309, 0.6982], ["O", 0.6781, 0.3632, 0.9607], ["Sc", 0.9463, 0.33, 0.7525], ["O", 0.6268, 0.8616, 0.7511], ["O", 0.2048, 0.8585, 0.9614], ["O", 0.4988, 0.1161, 0.8523], ["O", 0.8703, 0.456, 0.7541], ["Sc", 0.174, 0.002, 0.9352], ["O", 0.3469, 0.5042, 0.702], ["Ti", 0.1907, 0.7562, 0.8227], ["Ti", 0.8504, 0.8374, 0.931], ["O", 0.5167, 0.3305, 0.7041], ["O", 0.1655, 0.6699, 0.7014], ["Sc", 0.7124, 0.498, 0.9321], ["O", 0.8145, 0.4392, 0.9019], ["Sc", 0.4782, 0.09, 0.8069], ["Ti", 0.0167, 0.1801, 0.9318], ["O", 0.8086, 0.4777, 0.699], ["Ti", 0.9447, 0.6206, 0.7723], ["O", 0.3134, 0.2778, 0.7407], ["O", 0.4478, 0.2523, 0.8], ["Sc", 0.5762, 0.5633, 0.8772], ["O", 0.0284, 0.7437, 0.846], ["O", 0.4942, 0.8528, 0.9165], ["O", 0.3502, 0.6687, 0.6531], ["O", 0.6878, 0.2152, 0.8026], ["O", 0.1644, 0.304, 0.6575], ["O", 0.6879, 0.6853, 0.9131], ["O", 0.4321, 0.6171, 0.7551], ["O", 0.9963, 0.3, 0.9076], ["Ti", 0.8184, 0.2115, 0.8224], ["Ti", 0.7007, 0.0139, 0.726], ["Sc", 0.489, 0.4329, 0.8135], ["O", 0.1636, 0.3131, 0.9577], ["O", 0.2769, 0.7834, 0.86], ["O", 0.3482, 0.6975, 0.9599], ["Ti", 0.3226, 0.4233, 0.7605], ["O", 0.5338, 0.3894, 0.9035], ["Sc", 0.4672, 0.9573, 0.8785], ["O", 0.8529, 0.0007, 0.9165], ["O", 0.4826, 0.5046, 0.9578], ["O", 0.1414, 0.1286, 0.7002], ["O", 0.3942, 0.5672, 0.8994], ["O", 0.8118, 0.6462, 0.657], ["Sc", 0.1154, 0.7739, 0.8866], ["Sc", 0.9928, 0.6473, 0.6822], ["O", 0.6534, 0.4793, 0.8456], ["O", 0.8117, 0.6635, 0.7879], ["Ti", 0.6602, 0.4916, 0.6849], ["Sc", 0.2661, 0.9158, 0.751], ["O", 0.1528, 0.8236, 0.6552], ["Sc", 0.281, 0.6227, 0.7272], ["O", 0.0048, 0.9898, 0.9589], ["O", 0.4274, 0.5307, 0.8464], ["O", 0.3309, 0.1726, 0.9583], ["O", 0.5361, 0.9275, 0.8067], ["O", 0.8321, 0.683, 0.9581], ["O", 0.5949, 0.7274, 0.8004], ["Sc", 0.9904, 0.163, 0.6805], ["O", 0.6542, 0.3168, 0.6569], ["Ti", 0.339, 0.6128, 0.864], ["O", 0.0469, 0.5959, 0.8023], ["Ti", 0.1482, 0.9842, 0.6828], ["O", 0.8181, 0.9864, 0.7018], ["O", 0.3223, 0.1515, 0.6584], ["O", 0.6751, 0.8413, 0.9584], ["Ti", 0.4766, 0.6556, 0.6781], ["O", 0.8133, 0.1301, 0.7514], ["O", 0.6649, 0.6426, 0.7059], ["Sc", 0.6482, 0.2855, 0.8763], ["O", 0.5361, 0.4753, 0.7695], ["O", 0.5112, 0.0029, 0.9614], ["O", 0.734, 0.7538, 0.8511], ["O", 0.841, 0.3238, 0.8554], ["O", 0.7822, 0.0342, 0.8341], ["Ti", 0.8267, 0.3153, 0.6811], ["O", 0.0012, 0.8465, 0.9111], ["Sc", 0.6895, 0.0323, 0.9321], ["Ti", 0.9718, 0.4277, 0.8877], ["O", 0.9545, 0.3085, 0.7053], ["O", 0.4983, 0.4857, 0.6584], ["O", 0.986, 0.9862, 0.6557], ["O", 0.298, 0.9294, 0.9091], ["O", 0.0617, 0.768, 0.7522], ["Sc", 0.154, 0.4672, 0.8092], ["O", 0.5153, 0.8048, 0.8606], ["O", 0.2891, 0.3935, 0.7992], ["O", 0.4603, 0.7807, 0.7015], ["O", 0.3009, 0.9793, 0.7032], ["O", 0.8567, 0.1628, 0.9587], ["Sc", 0.3199, 0.3175, 0.6874], ["O", 0.4723, 0.9914, 0.6548], ["O", 0.3087, 0.673, 0.8104], ["O", 0.1669, 0.167, 0.9144], ["O", 0.6349, 0.1226, 0.9004], ["O", 0.2634, 0.9096, 0.8013], ["Sc", 0.6446, 0.6826, 0.7598], ["Ti", 0.3628, 0.8613, 0.9425], ["Sc", 0.4869, 0.2782, 0.7541], ["O", 0.1517, 0.4863, 0.8545], ["Sc", 0.4981, 0.1488, 0.6815], ["O", 0.3389, 0.7893, 0.7546], ["Ti", 0.6527, 0.8511, 0.8336], ["Sc", 0.8265, 0.6631, 0.8323], ["O", 0.6451, 0.7863, 0.6559], ["Sc", 0.3491, 0.3286, 0.9328], ["Sc", 0.323, 0.8212, 0.6771]]}, "structure_after_r2scan": {"lattice_angstrom": [[9.567, 5.524, 0.0], [-9.567, 5.524, 0.0], [0.0, 0.0, 45.577]], "sites_fractional": [["Ga", 0.9954, 0.495, 0.6162], ["Ga", 0.1624, 0.8314, 0.6144], ["Ga", 0.9969, 0.9976, 0.6149], ["Ga", 0.1662, 0.3302, 0.6172], ["Ga", 0.3313, 0.6629, 0.6128], ["Ga", 0.3292, 0.1627, 0.617], ["Ga", 0.4987, 0.496, 0.6166], ["Ga", 0.6607, 0.8277, 0.6156], ["Ga", 0.4966, 0.9981, 0.615], ["Ga", 0.6641, 0.3305, 0.6158], ["Ga", 0.8277, 0.6614, 0.6157], ["Ga", 0.8319, 0.1675, 0.615], ["N", 0.1624, 0.6629, 0.6017], ["N", 0.3293, 0.9982, 0.6011], ["N", 0.1646, 0.1635, 0.6017], ["N", 0.3324, 0.4952, 0.6018], ["N", 0.4986, 0.8328, 0.6009], ["N", 0.4964, 0.3292, 0.6023], ["N", 0.6627, 0.6622, 0.6013], ["N", 0.8283, 0.9973, 0.6022], ["N", 0.6643, 0.1648, 0.6015], ["N", 0.8297, 0.4968, 0.6014], ["N", 0.9941, 0.829, 0.6015], ["N", 0.0017, 0.3328, 0.6016], ["Ga", 0.1655, 0.6659, 0.5587], ["Ga", 0.3329, 0.0005, 0.5587], ["Ga", 0.167, 0.1667, 0.5591], ["Ga", 0.3332, 0.4983, 0.5589], ["Ga", 0.5006, 0.834, 0.5584], ["Ga", 0.4994, 0.3327, 0.5593], ["Ga", 0.6661, 0.6658, 0.5588], ["Ga", 0.8325, 0.9996, 0.559], ["Ga", 0.6664, 0.1667, 0.5587], ["Ga", 0.8328, 0.4997, 0.5588], ["Ga", 0.9989, 0.8326, 0.5587], ["Ga", 0.0011, 0.3338, 0.559], ["N", 0.0, 0.5, 0.5446], ["N", 0.1667, 0.8333, 0.5446], ["N", 0.0, 0.0, 0.5446], ["N", 0.1667, 0.3333, 0.5446], ["N", 0.3333, 0.6667, 0.5446], ["N", 0.3333, 0.1667, 0.5446], ["N", 0.5, 0.5, 0.5446], ["N", 0.6667, 0.8333, 0.5446], ["N", 0.5, 0.0, 0.5446], ["N", 0.6667, 0.3333, 0.5446], ["N", 0.8333, 0.6667, 0.5446], ["N", 0.8333, 0.1667, 0.5446], ["Ga", 0.0, 0.5, 0.5016], ["Ga", 0.1667, 0.8333, 0.5016], ["Ga", 0.0, 0.0, 0.5016], ["Ga", 0.1667, 0.3333, 0.5016], ["Ga", 0.3333, 0.6667, 0.5016], ["Ga", 0.3333, 0.1667, 0.5016], ["Ga", 0.5, 0.5, 0.5016], ["Ga", 0.6667, 0.8333, 0.5016], ["Ga", 0.5, 0.0, 0.5016], ["Ga", 0.6667, 0.3333, 0.5016], ["Ga", 0.8333, 0.6667, 0.5016], ["Ga", 0.8333, 0.1667, 0.5016], ["N", 0.1667, 0.6667, 0.4876], ["N", 0.3333, 1.0, 0.4876], ["N", 0.1667, 0.1667, 0.4876], ["N", 0.3333, 0.5, 0.4876], ["N", 0.5, 0.8333, 0.4876], ["N", 0.5, 0.3333, 0.4876], ["N", 0.6667, 0.6667, 0.4876], ["N", 0.8333, 1.0, 0.4876], ["N", 0.6667, 0.1667, 0.4876], ["N", 0.8333, 0.5, 0.4876], ["N", 0.0, 0.8333, 0.4876], ["N", 1.0, 0.3333, 0.4876], ["Ga", 0.1667, 0.6667, 0.4447], ["Ga", 0.3333, 1.0, 0.4447], ["Ga", 0.1667, 0.1667, 0.4447], ["Ga", 0.3333, 0.5, 0.4447], ["Ga", 0.5, 0.8333, 0.4447], ["Ga", 0.5, 0.3333, 0.4447], ["Ga", 0.6667, 0.6667, 0.4447], ["Ga", 0.8333, 1.0, 0.4447], ["Ga", 0.6667, 0.1667, 0.4447], ["Ga", 0.8333, 0.5, 0.4447], ["Ga", 0.0, 0.8333, 0.4447], ["Ga", 1.0, 0.3333, 0.4447], ["N", 0.0, 0.5, 0.4306], ["N", 0.1667, 0.8333, 0.4306], ["N", 0.0, 0.0, 0.4306], ["N", 0.1667, 0.3333, 0.4306], ["N", 0.3333, 0.6667, 0.4306], ["N", 0.3333, 0.1667, 0.4306], ["N", 0.5, 0.5, 0.4306], ["N", 0.6667, 0.8333, 0.4306], ["N", 0.5, 0.0, 0.4306], ["N", 0.6667, 0.3333, 0.4306], ["N", 0.8333, 0.6667, 0.4306], ["N", 0.8333, 0.1667, 0.4306], ["Ga", 0.0, 0.5, 0.3877], ["Ga", 0.1667, 0.8333, 0.3877], ["Ga", 0.0, 0.0, 0.3877], ["Ga", 0.1667, 0.3333, 0.3877], ["Ga", 0.3333, 0.6667, 0.3877], ["Ga", 0.3333, 0.1667, 0.3877], ["Ga", 0.5, 0.5, 0.3877], ["Ga", 0.6667, 0.8333, 0.3877], ["Ga", 0.5, 0.0, 0.3877], ["Ga", 0.6667, 0.3333, 0.3877], ["Ga", 0.8333, 0.6667, 0.3877], ["Ga", 0.8333, 0.1667, 0.3877], ["N", 0.1667, 0.6667, 0.3736], ["N", 0.3333, 1.0, 0.3736], ["N", 0.1667, 0.1667, 0.3736], ["N", 0.3333, 0.5, 0.3736], ["N", 0.5, 0.8333, 0.3736], ["N", 0.5, 0.3333, 0.3736], ["N", 0.6667, 0.6667, 0.3736], ["N", 0.8333, 1.0, 0.3736], ["N", 0.6667, 0.1667, 0.3736], ["N", 0.8333, 0.5, 0.3736], ["N", 0.0, 0.8333, 0.3736], ["N", 1.0, 0.3333, 0.3736], ["H", 0.3333, 1.0, 0.3513], ["H", 0.1667, 0.1667, 0.3513], ["H", 0.3333, 0.5, 0.3513], ["H", 0.5, 0.8333, 0.3513], ["H", 0.6667, 0.6667, 0.3513], ["H", 0.6667, 0.1667, 0.3513], ["H", 0.8333, 0.5, 0.3513], ["H", 0.0, 0.8333, 0.3513], ["H", 1.0, 0.3333, 0.3513], ["Ga", 0.0015, 0.5022, 0.0071], ["Ga", 0.172, 0.8394, 0.0009], ["Ga", 0.0028, 0.0018, 0.9998], ["Ga", 0.1704, 0.3341, 0.9981], ["Ga", 0.3384, 0.6714, 0.9998], ["Ga", 0.3374, 0.1707, 0.9992], ["Ga", 0.5023, 0.5028, 0.9982], ["Ga", 0.6712, 0.8373, 0.9988], ["Ga", 0.5062, 0.0062, 0.0022], ["Ga", 0.6673, 0.3362, 0.0001], ["Ga", 0.8363, 0.6725, 0.9987], ["Ga", 0.8377, 0.1681, 0.9991], ["N", 0.1705, 0.6699, 0.0139], ["N", 0.3388, 0.0061, 0.0149], ["N", 0.1689, 0.1686, 0.0138], ["N", 0.3346, 0.5027, 0.0129], ["N", 0.5044, 0.8367, 0.0145], ["N", 0.5004, 0.3373, 0.0141], ["N", 0.6679, 0.6685, 0.0134], ["N", 0.8368, 0.0018, 0.0141], ["N", 0.6742, 0.1728, 0.0142], ["N", 0.8367, 0.506, 0.0143], ["N", 0.0036, 0.8354, 0.014], ["N", 0.0045, 0.3359, 0.0137], ["Ga", 0.1691, 0.6688, 0.0576], ["Ga", 0.3344, 0.0019, 0.0572], ["Ga", 0.1671, 0.1666, 0.0564], ["Ga", 0.3337, 0.4999, 0.0561], ["Ga", 0.5014, 0.8338, 0.0569], ["Ga", 0.4992, 0.3339, 0.0566], ["Ga", 0.6662, 0.6667, 0.0562], ["Ga", 0.8335, 0.9995, 0.0566], ["Ga", 0.6681, 0.1677, 0.0569], ["Ga", 0.8319, 0.5011, 0.0575], ["Ga", 0.9999, 0.8336, 0.0567], ["Ga", 0.0008, 0.3315, 0.0572], ["N", 0.0, 0.5, 0.071], ["N", 0.1667, 0.8333, 0.071], ["N", 0.0, 0.0, 0.071], ["N", 0.1667, 0.3333, 0.071], ["N", 0.3333, 0.6667, 0.071], ["N", 0.3333, 0.1667, 0.071], ["N", 0.5, 0.5, 0.071], ["N", 0.6667, 0.8333, 0.071], ["N", 0.5, 0.0, 0.071], ["N", 0.6667, 0.3333, 0.071], ["N", 0.8333, 0.6667, 0.071], ["N", 0.8333, 0.1667, 0.071], ["Ga", 0.0, 0.5, 0.114], ["Ga", 0.1667, 0.8333, 0.114], ["Ga", 0.0, 0.0, 0.114], ["Ga", 0.1667, 0.3333, 0.114], ["Ga", 0.3333, 0.6667, 0.114], ["Ga", 0.3333, 0.1667, 0.114], ["Ga", 0.5, 0.5, 0.114], ["Ga", 0.6667, 0.8333, 0.114], ["Ga", 0.5, 0.0, 0.114], ["Ga", 0.6667, 0.3333, 0.114], ["Ga", 0.8333, 0.6667, 0.114], ["Ga", 0.8333, 0.1667, 0.114], ["N", 0.1667, 0.6667, 0.128], ["N", 0.3333, 1.0, 0.128], ["N", 0.1667, 0.1667, 0.128], ["N", 0.3333, 0.5, 0.128], ["N", 0.5, 0.8333, 0.128], ["N", 0.5, 0.3333, 0.128], ["N", 0.6667, 0.6667, 0.128], ["N", 0.8333, 1.0, 0.128], ["N", 0.6667, 0.1667, 0.128], ["N", 0.8333, 0.5, 0.128], ["N", 0.0, 0.8333, 0.128], ["N", 1.0, 0.3333, 0.128], ["Ga", 0.1667, 0.6667, 0.171], ["Ga", 0.3333, 1.0, 0.171], ["Ga", 0.1667, 0.1667, 0.171], ["Ga", 0.3333, 0.5, 0.171], ["Ga", 0.5, 0.8333, 0.171], ["Ga", 0.5, 0.3333, 0.171], ["Ga", 0.6667, 0.6667, 0.171], ["Ga", 0.8333, 1.0, 0.171], ["Ga", 0.6667, 0.1667, 0.171], ["Ga", 0.8333, 0.5, 0.171], ["Ga", 0.0, 0.8333, 0.171], ["Ga", 1.0, 0.3333, 0.171], ["N", 0.0, 0.5, 0.185], ["N", 0.1667, 0.8333, 0.185], ["N", 0.0, 0.0, 0.185], ["N", 0.1667, 0.3333, 0.185], ["N", 0.3333, 0.6667, 0.185], ["N", 0.3333, 0.1667, 0.185], ["N", 0.5, 0.5, 0.185], ["N", 0.6667, 0.8333, 0.185], ["N", 0.5, 0.0, 0.185], ["N", 0.6667, 0.3333, 0.185], ["N", 0.8333, 0.6667, 0.185], ["N", 0.8333, 0.1667, 0.185], ["Ga", 0.0, 0.5, 0.2279], ["Ga", 0.1667, 0.8333, 0.2279], ["Ga", 0.0, 0.0, 0.2279], ["Ga", 0.1667, 0.3333, 0.2279], ["Ga", 0.3333, 0.6667, 0.2279], ["Ga", 0.3333, 0.1667, 0.2279], ["Ga", 0.5, 0.5, 0.2279], ["Ga", 0.6667, 0.8333, 0.2279], ["Ga", 0.5, 0.0, 0.2279], ["Ga", 0.6667, 0.3333, 0.2279], ["Ga", 0.8333, 0.6667, 0.2279], ["Ga", 0.8333, 0.1667, 0.2279], ["N", 0.1667, 0.6667, 0.242], ["N", 0.3333, 1.0, 0.242], ["N", 0.1667, 0.1667, 0.242], ["N", 0.3333, 0.5, 0.242], ["N", 0.5, 0.8333, 0.242], ["N", 0.5, 0.3333, 0.242], ["N", 0.6667, 0.6667, 0.242], ["N", 0.8333, 1.0, 0.242], ["N", 0.6667, 0.1667, 0.242], ["N", 0.8333, 0.5, 0.242], ["N", 0.0, 0.8333, 0.242], ["N", 1.0, 0.3333, 0.242], ["H", 0.3333, 1.0, 0.2644], ["H", 0.1667, 0.1667, 0.2644], ["H", 0.3333, 0.5, 0.2644], ["H", 0.5, 0.8333, 0.2644], ["H", 0.6667, 0.6667, 0.2644], ["H", 0.6667, 0.1667, 0.2644], ["H", 0.8333, 0.5, 0.2644], ["H", 0.0, 0.8333, 0.2644], ["H", 1.0, 0.3333, 0.2644], ["O", 0.8498, 0.1976, 0.6551], ["Ti", 0.4791, 0.8078, 0.7816], ["O", 0.1757, 0.4588, 0.755], ["O", 0.966, 0.4872, 0.6561], ["O", 0.9896, 0.3219, 0.7992], ["O", 0.0814, 0.5951, 0.8992], ["O", 0.6712, 0.1661, 0.7031], ["Sc", 0.5112, 0.6894, 0.934], ["O", 0.453, 0.1003, 0.7593], ["Sc", 0.8207, 0.8309, 0.6806], ["O", 0.9993, 0.8381, 0.6982], ["O", 0.6712, 0.3641, 0.9619], ["Sc", 0.9601, 0.3427, 0.7536], ["O", 0.6249, 0.8817, 0.7477], ["O", 0.208, 0.8603, 0.9614], ["O", 0.5047, 0.1282, 0.8521], ["O", 0.8974, 0.479, 0.7531], ["Sc", 0.177, 0.0033, 0.9351], ["O", 0.3517, 0.5097, 0.7026], ["Ti", 0.21, 0.7724, 0.8232], ["Ti", 0.8543, 0.8394, 0.9312], ["O", 0.5218, 0.3386, 0.7031], ["O", 0.1656, 0.68, 0.7022], ["Sc", 0.6939, 0.5005, 0.9345], ["O", 0.7992, 0.4392, 0.9057], ["Sc", 0.4975, 0.1142, 0.8062], ["Ti", 0.0158, 0.1793, 0.9323], ["O", 0.811, 0.4854, 0.6988], ["Ti", 0.9562, 0.6316, 0.7749], ["O", 0.3237, 0.2844, 0.7403], ["O", 0.4944, 0.2932, 0.7981], ["Sc", 0.5812, 0.5714, 0.8768], ["O", 0.0511, 0.7604, 0.8463], ["O", 0.5011, 0.8615, 0.9163], ["O", 0.3476, 0.672, 0.653], ["O", 0.7096, 0.2328, 0.8033], ["O", 0.1699, 0.3115, 0.6573], ["O", 0.6925, 0.6903, 0.913], ["O", 0.4389, 0.6363, 0.7538], ["O", 0.9879, 0.2964, 0.9096], ["Ti", 0.8392, 0.2316, 0.8237], ["Ti", 0.7175, 0.0393, 0.7255], ["Sc", 0.5373, 0.4791, 0.8093], ["O", 0.1674, 0.3165, 0.958], ["O", 0.2924, 0.7908, 0.8611], ["O", 0.3527, 0.7017, 0.9594], ["Ti", 0.3407, 0.4375, 0.7583], ["O", 0.5252, 0.3901, 0.9037], ["Sc", 0.4816, 0.9696, 0.8777], ["O", 0.856, 0.0028, 0.9169], ["O", 0.4913, 0.5083, 0.9571], ["O", 0.1467, 0.1366, 0.7001], ["O", 0.412, 0.5882, 0.8963], ["O", 0.8144, 0.6529, 0.6568], ["Sc", 0.1272, 0.7795, 0.8868], ["Sc", 0.9954, 0.6562, 0.6824], ["O", 0.6671, 0.4833, 0.8495], ["O", 0.8089, 0.6344, 0.7948], ["Ti", 0.6644, 0.499, 0.6842], ["Sc", 0.2684, 0.9277, 0.7528], ["O", 0.1543, 0.8282, 0.6551], ["Sc", 0.2834, 0.6338, 0.7277], ["O", 0.0072, 0.9911, 0.9592], ["O", 0.4633, 0.561, 0.8425], ["O", 0.3315, 0.1734, 0.9587], ["O", 0.5548, 0.9523, 0.8045], ["O", 0.831, 0.6854, 0.9587], ["O", 0.6179, 0.7529, 0.7965], ["Sc", 0.996, 0.1714, 0.6804], ["O", 0.6579, 0.3238, 0.6567], ["Ti", 0.3603, 0.633, 0.8594], ["O", 0.0747, 0.6137, 0.8018], ["Ti", 0.1531, 0.9916, 0.6831], ["O", 0.8274, 0.9973, 0.7016], ["O", 0.3257, 0.1564, 0.6582], ["O", 0.6771, 0.8432, 0.9583], ["Ti", 0.4758, 0.6604, 0.6776], ["O", 0.8283, 0.1427, 0.7528], ["O", 0.6692, 0.6547, 0.7056], ["Sc", 0.6392, 0.2991, 0.876], ["O", 0.5521, 0.498, 0.7632], ["O", 0.5162, 0.008, 0.9615], ["O", 0.7485, 0.7637, 0.8497], ["O", 0.848, 0.3418, 0.8572], ["O", 0.8056, 0.0526, 0.8326], ["Ti", 0.8344, 0.3258, 0.6809], ["O", 0.0053, 0.8474, 0.9114], ["Sc", 0.6931, 0.0397, 0.9316], ["Ti", 0.9456, 0.4211, 0.8924], ["O", 0.959, 0.3155, 0.7051], ["O", 0.5005, 0.4914, 0.6581], ["O", 0.9892, 0.9934, 0.6555], ["O", 0.3039, 0.9362, 0.9097], ["O", 0.0606, 0.7935, 0.7571], ["Sc", 0.1801, 0.485, 0.8066], ["O", 0.5434, 0.8354, 0.8585], ["O", 0.3217, 0.4173, 0.797], ["O", 0.4559, 0.782, 0.7009], ["O", 0.3055, 0.9869, 0.7031], ["O", 0.857, 0.1631, 0.9596], ["Sc", 0.325, 0.3243, 0.6872], ["O", 0.4763, 0.9974, 0.6549], ["O", 0.3354, 0.6943, 0.8118], ["O", 0.1671, 0.1679, 0.9147], ["O", 0.6412, 0.1328, 0.9004], ["O", 0.2822, 0.9293, 0.8029], ["Sc", 0.6413, 0.7022, 0.7527], ["Ti", 0.3689, 0.8678, 0.9421], ["Sc", 0.5029, 0.2945, 0.7524], ["O", 0.1879, 0.4985, 0.8506], ["Sc", 0.5017, 0.1551, 0.6814], ["O", 0.3366, 0.7972, 0.7556], ["Ti", 0.6767, 0.8685, 0.8317], ["Sc", 0.8439, 0.6646, 0.8369], ["O", 0.6459, 0.7925, 0.6558], ["Sc", 0.3462, 0.3272, 0.9328], ["Sc", 0.3245, 0.8275, 0.6771]]}, "definitions": "The barrier for holes is the channel's valence edge less the insulator's, and that for electrons is the insulator's conduction edge less the channel's. By our own rule, the glass's valence edge passes over one filled level for every 20 anions, which in oxides usually puts it 0.2 to 0.7 eV under the highest, and with nitrogen can put it further. Its conduction edge passes over up to as many empty levels that are spread over fewer than ten atoms.", "run_times": ["r²SCAN and HSE06 on the channel's crystal (4 atoms): 11 s on 16 vCPUs (Intel Xeon).", "melt, quench and vibrations of the glass with PET-MAD, 6 runs (108 atoms): 1,281 to 2,616 s each on 4 vCPUs (AMD EPYC, Intel Xeon).", "r²SCAN relaxation of the glass in the DFT code, 6 runs (108 atoms): 129 to 663 s each on 16 vCPUs (AMD EPYC, Intel Xeon).", "levels of the glass in the DFT code, once with HSE06 and twice with dielectric-dependent PBE0, 6 runs (108 atoms): 391 to 522 s each on 16 vCPUs (AMD EPYC, Intel Xeon).", "melt and quench of the insulator on the channel with PET-MAD, 10 runs (285 atoms): 726 to 2,627 s each on 16 vCPUs (AMD EPYC, Intel Xeon).", "r²SCAN relaxation of the stack in the DFT code, 10 runs (375 atoms): 384 to 716 s each on 16 vCPUs (AMD EPYC, Intel Xeon)."]}